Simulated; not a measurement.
{"formula": "BaIr2Si2", "space_group": "Fddd", "property": "plasma frequency and Fermi velocity", "method": {"name": "r²SCAN", "program": "The DFT code and BoltzTraP2 26.3.1", "known_error": "In our tests on 28 metals, its plasma frequencies missed the measured ones by 13% in the median and were mostly too high, most of all in the magnets Fe and FeSn, at 1.7 and 2.6 times the measured."}, "notes": ["BoltzTraP2 interpolated the bands from 1331 irreducible k-points. The sums over the Fermi surface are at 300 K, without spin–orbit coupling. The plasma frequency is Drude's, unscreened. All electrons are taken to have one mean free path λ, which isn't calculated. Correlations that make electrons heavier are left out."], "caution": "The crystal's structure or ground state is in some doubt; see the notes after the results.", "values": {"plasma_frequency_eV": 2.8, "rms_fermi_velocity_1e5_m_per_s": 3.35, "resistivity_times_mean_free_path_1e-16_ohm_m2": 25.5, "lowest_plasma_frequency_eV": 2.7, "highest_plasma_frequency_eV": 2.9, "resistivity_times_mean_free_path_along_best_axis_1e-16_ohm_m2": 20.0, "resistivity_times_mean_free_path_along_worst_axis_1e-16_ohm_m2": 36.8}, "structure": {"origin_choice": 2, "cell": {"a": 6.484, "b": 10.425, "c": 12.121}, "sites": [["Ba", "8a", 0.125, 0.125, 0.125], ["Ir", "16g", 0.125, 0.125, 0.5022], ["Si", "16f", 0.125, 0.4461, 0.125]], "relaxed_in": "r²SCAN", "starting_structure": "a calculated one from the Alexandria database"}, "ground_state": {"method": "r²SCAN", "program": "dft", "energy_above_hull_meV_per_atom": 69, "magnetic_order": "none", "kind_of_order_is_decided_in_this_method": false}, "notes_on_the_results": {"notes": ["The plasma frequency is 2.90 eV along a, 2.80 along b and 2.70 along c, with a root mean square of 2.80. On their own k-mesh, these sums have 0.55 states per eV and atom at the Fermi level.", "The resistivity times λ is 20.0 × 10⁻¹⁶ Ω m² along b, 24.6 along a and 36.8 along c, with a harmonic mean of 25.5.", "The remaining notes are on the crystal's structure and ground state.", "The crystal lies 69 meV per atom above another structure of this formula, one from the Materials Project in space group P2_1/c."]}, "run_times": {"this_property": ["r²SCAN single point with band energies, 7 runs (10 atoms, 240 k-points): from 13 s (bands at 71 k-points) to 48 s (bands at 1,331 k-points) on 16 vCPUs (Intel Xeon), summing to 3.3 min.", "BoltzTraP2, band interpolation and Boltzmann transport, 4 runs (10 atoms, 6 bands): from 7 s (71 irreducible k-points) to 16 s (1,331 irreducible k-points) on 4 vCPUs (AMD EPYC), summing to 37 s.", "Together these used 56 vCPU-minutes."]}}